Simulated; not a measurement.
{"formula": "TlMnPuCl6", "space_group": "P-31c", "property": "magnetic ground state among collinear orders", "method": {"name": "r²SCAN+U (U = 1.7 eV on Mn and 1 eV on Pu)", "program": "dft", "known_error": "On oxides and halides with a U in our tests, it told rightly whether a magnet has a net moment or is an antiferromagnet in 158 of 184, missed measured ordered moments by 0.3 μB on average, and gave an order to 10 of 11 that really have none."}, "notes": ["The moments are spins alone, and a site's is that within a sphere whose radius is about 0.4 of its atom's shortest bond.", "The values with spin–orbit coupling rest on a further run, with no atom moved and the spins started along c. All the others leave it out. A small change in an actinide's spin doesn't show that the coupling matters little.", "The moments on plutonium are the spins alone, without the orbital moment, which opposes the spin and is usually as large or larger. The real moments on plutonium, and their order, may be quite different, or they may vanish. With five 5f electrons plutonium's real moment is about 1 μB at most, and with six it is zero, so a larger spin here doesn't mean a larger real moment.", "In our tests on five chlorides and bromides, the gap in r²SCAN with a U was up to 1.5 eV too narrow.", "With spin–orbit coupling a gap in r²SCAN+U is usually too narrow, so it needn't be nearer the real one than the gap without."], "caution": "Some of these results are doubtful; see the notes after them.", "values": {"magnetic_order": "antiferromagnetic", "kind_of_order_is_decided_in_this_method": true, "net_moment_μB_per_formula_unit": 0.0, "site_moments_μB": {"Mn": [4.51, -4.51], "Pu": [4.72, -4.72], "Cl": [0.04, -0.04]}, "with_spin_orbit": {"sizes_of_spin_moments_μB": {"Mn": 4.5, "Pu": 4.56}}, "without_it_on_the_same_k_points": {"sizes_of_spin_moments_μB": {"Mn": 4.51, "Pu": 4.72}}, "list_of_orders": [{"order": "the ground state's order (spins opposed in all of the Mn–Pu pairs at 4.00 Å and none at 6.84 Å)", "energy_meV_per_magnetic_atom": -3.5}, {"order": "spins opposed in all of the Mn–Pu pairs at 4.00 Å and half at 6.84 Å", "energy_meV_per_magnetic_atom": -3.5}, {"order": "Mn opposed to Pu (spins opposed in all of the Mn–Pu pairs at 4.00 Å and all at 6.84 Å)", "energy_meV_per_magnetic_atom": -3.4}, {"order": "spins opposed in 2/3 of the Mn–Pu pairs at 4.00 Å and all at 6.84 Å", "energy_meV_per_magnetic_atom": -2.4}, {"order": "parallel spins", "energy_meV_per_magnetic_atom": 0}]}, "structure": {"cell": {"a": 6.918, "c": 13.703}, "sites": [["Tl", "2b", 0, 0, 0], ["Mn", "2c", "1/3", "2/3", 0.25], ["Pu", "2d", "2/3", "1/3", 0.25], ["Cl", "12i", 0.0198, 0.3795, 0.1417]], "relaxed_in": "r²SCAN+U (U = 1.7 eV on Mn and 1 eV on Pu)", "starting_structure": "a calculated one from the Alexandria database"}, "ground_state": {"method": "r²SCAN+U", "program": "dft", "energy_above_hull_meV_per_atom": 33}, "notes_on_the_results": {"notes": ["By their coarse meshes of k-points, the list's energies can be several meV off.", "Spins are opposed in all of the Mn–Pu pairs at 3.99 Å. The spins form alternating (100) layers, 2.0 to 4.0 Å apart.", "This is the lowest state found from 19 collinear starts. The list's distances and energies, per Mn or Pu atom, are from rougher runs with fewer k-points, on the structure relaxed from parallel spins. With the two compared states relaxed and with the full k-points, this state lies 3.6 meV per Mn or Pu atom below parallel spins. The list leaves out further states, from −2.3 up.", "An order of the f orbitals strains the crystal by up to 0.2% and shifts atoms by up to 0.02 Å, which is averaged out in the structure that is given.", "The electrons with a U may settle in several states, and this is the lowest that a search found in this cell. The orbitals with a U have less symmetry than the starting structure, and the atoms were free to follow. A run that starts from free atoms' orbitals, with high parallel spins, ends instead in a metal. That lies 55 meV per atom above the lowest state that a search of the orbitals finds, with both on a starting guess that a learned potential had relaxed and DFT hadn't."]}}